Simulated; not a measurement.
{"formula": "C13H13N3O4", "space_group": "Pc", "property": "electric field gradients and quadrupole couplings", "method": {"name": "r²SCAN+rVV10", "program": "dft", "known_error": "In our tests on 74 crystals, 83 quadrupole couplings of various elements lay typically 10% from the measured ones, and within 25% four times in five, though small ones can be far off."}, "notes": ["The gradients are for atoms at rest. Vzz is the tensor's principal value of largest size. A coupling is the size of eQVzz/h, for the isotope's tabulated quadrupole moment Q (Stone, IAEA, INDC(NDS)-0833, 2021). A site's number counts its element's sites in the structure's order.", "Our tests had no ²H, and no ¹⁴N in a molecule. Where water or a CH₃, NH₃ or NH₄ group turns, a measured coupling is an average, and can be far smaller."], "caution": "Some of these results are doubtful; see the notes after them.", "structure": {"cell": {"a": 13.821, "b": 3.764, "c": 12.652, "beta": 115.55}, "sites": [["C", "2a", 0, 0.0038, 0], ["C", "2a", 0.0946, 0.1211, 0.1082], ["C", "2a", 0.1011, 0.0571, 0.2213], ["C", "2a", 0.1792, 0.2986, 0.1039], ["C", "2a", 0.1876, 0.168, 0.3201], ["C", "2a", 0.2725, 0.3532, 0.3107], ["C", "2a", 0.4739, 0.1068, 0.72], ["C", "2a", 0.5655, 0.0581, 0.2024], ["C", "2a", 0.5663, 0.0638, 0.0926], ["C", "2a", 0.6519, 0.2019, 0.299], ["C", "2a", 0.6521, 0.2095, 0.0786], ["C", "2a", 0.7401, 0.3371, 0.2877], ["C", "2a", 0.7386, 0.3373, 0.1771], ["H", "2a", 0.0084, 0.0758, 0.921], ["H", "2a", 0.0362, 0.0847, 0.7292], ["H", "2a", 0.1832, 0.3653, 0.0225], ["H", "2a", 0.1935, 0.1184, 0.4071], ["H", "2a", 0.3243, 0.4528, 0.6872], ["H", "2a", 0.3715, 0.4095, 0.485], ["H", "2a", 0.4128, 0.3818, 0.8845], ["H", "2a", 0.5, 0.0459, 0.5171], ["H", "2a", 0.6492, 0.207, 0.3831], ["H", "2a", 0.6517, 0.2219, -0.0069], ["H", "2a", 0.8078, 0.4454, 0.3619], ["H", "2a", 0.9262, 0.124, 0.9952], ["H", "2a", 0.989, 0.283, 0.5], ["O", "2a", 0.3976, 0.2469, 0.632], ["O", "2a", 0.4798, 0.0989, 0.8213], ["O", "2a", 0.8215, 0.459, 0.5646], ["O", "2a", 0.9127, 0.4588, 0.7532], ["N", "2a", 0.2644, 0.4079, 0.2015], ["N", "2a", 0.3569, 0.4823, 0.4016], ["N", "2a", 0.8303, 0.4826, 0.164]], "relaxed_in": "r²SCAN+rVV10", "starting_structure": "a measured one from the Crystallography Open Database"}, "values": {"sites": {"C1": {"Vzz_1e21_V_per_m2": 1.0, "asymmetry": 0.2}, "C2": {"Vzz_1e21_V_per_m2": 2.06, "asymmetry": 0.16}, "C3": {"Vzz_1e21_V_per_m2": 4.02, "asymmetry": 0.09}, "C4": {"Vzz_1e21_V_per_m2": -2.72, "asymmetry": 0.55}, "C5": {"Vzz_1e21_V_per_m2": 1.74, "asymmetry": 0.67}, "C6": {"Vzz_1e21_V_per_m2": -2.58, "asymmetry": 0.9}, "C7": {"Vzz_1e21_V_per_m2": 3.57, "asymmetry": 0.23}, "C8": {"Vzz_1e21_V_per_m2": 3.36, "asymmetry": 0.22}, "C9": {"Vzz_1e21_V_per_m2": 3.45, "asymmetry": 0.15}, "C10": {"Vzz_1e21_V_per_m2": 3.38, "asymmetry": 0.1}, "C11": {"Vzz_1e21_V_per_m2": 3.39, "asymmetry": 0.28}, "C12": {"Vzz_1e21_V_per_m2": 3.27, "asymmetry": 0.28}, "C13": {"Vzz_1e21_V_per_m2": -3.18, "asymmetry": 0.68}, "H1": {"Vzz_1e21_V_per_m2": 2.82, "asymmetry": 0.04, "isotope": "2H", "quadrupole_coupling_size_MHz": 0.195, "highest_NQR_line_MHz": 0.148}, "H2": {"Vzz_1e21_V_per_m2": 2.71, "asymmetry": 0.05, "isotope": "2H", "quadrupole_coupling_size_MHz": 0.187, "highest_NQR_line_MHz": 0.143}, "H3": {"Vzz_1e21_V_per_m2": 2.84, "asymmetry": 0.09, "isotope": "2H", "quadrupole_coupling_size_MHz": 0.196, "highest_NQR_line_MHz": 0.152}, "H4": {"Vzz_1e21_V_per_m2": 2.9, "asymmetry": 0.08, "isotope": "2H", "quadrupole_coupling_size_MHz": 0.2, "highest_NQR_line_MHz": 0.154}, "H5": {"Vzz_1e21_V_per_m2": 1.93, "asymmetry": 0.23, "isotope": "2H", "quadrupole_coupling_size_MHz": 0.133, "highest_NQR_line_MHz": 0.107}, "H6": {"Vzz_1e21_V_per_m2": 2.97, "asymmetry": 0.19, "isotope": "2H", "quadrupole_coupling_size_MHz": 0.205, "highest_NQR_line_MHz": 0.164}, "H7": {"Vzz_1e21_V_per_m2": 2.88, "asymmetry": 0.21, "isotope": "2H", "quadrupole_coupling_size_MHz": 0.199, "highest_NQR_line_MHz": 0.16}, "H8": {"Vzz_1e21_V_per_m2": 2.85, "asymmetry": 0.02, "isotope": "2H", "quadrupole_coupling_size_MHz": 0.197, "highest_NQR_line_MHz": 0.149}, "H9": {"Vzz_1e21_V_per_m2": 2.89, "asymmetry": 0.02, "isotope": "2H", "quadrupole_coupling_size_MHz": 0.2, "highest_NQR_line_MHz": 0.151}, "H10": {"Vzz_1e21_V_per_m2": 2.87, "asymmetry": 0.02, "isotope": "2H", "quadrupole_coupling_size_MHz": 0.198, "highest_NQR_line_MHz": 0.15}, "H11": {"Vzz_1e21_V_per_m2": 2.9, "asymmetry": 0.04, "isotope": "2H", "quadrupole_coupling_size_MHz": 0.2, "highest_NQR_line_MHz": 0.152}, "H12": {"Vzz_1e21_V_per_m2": 2.75, "asymmetry": 0.03, "isotope": "2H", "quadrupole_coupling_size_MHz": 0.19, "highest_NQR_line_MHz": 0.144}, "H13": {"Vzz_1e21_V_per_m2": 2.83, "asymmetry": 0.04, "isotope": "2H", "quadrupole_coupling_size_MHz": 0.195, "highest_NQR_line_MHz": 0.148}, "O1": {"Vzz_1e21_V_per_m2": -11.4, "asymmetry": 0.79, "isotope": "17O", "quadrupole_coupling_size_MHz": 7.03, "highest_NQR_line_MHz": 1.93}, "O2": {"Vzz_1e21_V_per_m2": -13.6, "asymmetry": 0.35, "isotope": "17O", "quadrupole_coupling_size_MHz": 8.44, "highest_NQR_line_MHz": 2.47}, "O3": {"Vzz_1e21_V_per_m2": -22.3, "asymmetry": 0.67, "isotope": "17O", "quadrupole_coupling_size_MHz": 13.8, "highest_NQR_line_MHz": 3.85}, "O4": {"Vzz_1e21_V_per_m2": -22.1, "asymmetry": 0.68, "isotope": "17O", "quadrupole_coupling_size_MHz": 13.7, "highest_NQR_line_MHz": 3.82}, "N1": {"Vzz_1e21_V_per_m2": 3.82, "asymmetry": 0.71, "Vzz_axis": "at 84° to the line to its nearest atom, an H", "isotope": "14N", "quadrupole_coupling_size_MHz": 1.89, "highest_NQR_line_MHz": 1.75}, "N2": {"Vzz_1e21_V_per_m2": -6.68, "asymmetry": 0.51, "Vzz_axis": "at 86° to the line to its nearest atom, an H", "isotope": "14N", "quadrupole_coupling_size_MHz": 3.3, "highest_NQR_line_MHz": 2.9}, "N3": {"Vzz_1e21_V_per_m2": -2.69, "asymmetry": 0.03, "Vzz_axis": "at 62° to its shortest bond (to O)", "isotope": "14N", "quadrupole_coupling_size_MHz": 1.33, "highest_NQR_line_MHz": 1.01}}}, "ground_state": {"method": "r²SCAN+rVV10", "program": "dft", "energy_above_hull_meV_per_atom": 269, "magnetic_order": "none"}, "notes_on_the_results": {"notes": ["By Löwdin's projections, N1's p orbital along the axis of Vzz holds 1.17 electrons, and the two across it 1.40 each on average; N2's p orbital along the axis of Vzz holds 1.63 electrons, and the two across it 1.30 each on average; N3's p orbital along the axis of Vzz holds 1.13 electrons, and the two across it 1.06 each on average. These counts move charge from anions to cations, so they compare only between sites with like neighbours, and to about 0.03 electron. In our tests such counts followed large changes of a gradient, but not always those of about 10%.", "Where the asymmetry is near 1, Vzz's sign and axis say little.", "The remaining notes are on the crystal's structure and ground state.", "Its volume ends 6% smaller and its cell's b ends 6% shorter than in the measured structure from which it began. The calculation leaves out thermal and zero-point expansion.", "In our tests on crystals of molecules, so narrow a gap in r²SCAN+rVV10 was typically 25 to 40% narrower than HSE06's, which may itself be too narrow."]}, "run_times": {"this_property": ["r²SCAN+rVV10 single point with electric field gradients (66 atoms, 72 k-points): 39 s on 16 vCPUs (AMD EPYC).", "r²SCAN+rVV10 single point (66 atoms, 72 k-points): 67 s on 16 vCPUs (Intel Xeon).", "Together these used 28 vCPU-minutes."]}}